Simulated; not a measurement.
{"formula": "Tl2PaSb2Se6", "space_group": "C2/m", "property": "magnetic ground state among collinear orders", "method": {"name": "r²SCAN+rVV10", "program": "dft", "known_error": "On compounds of Ce, Yb and the actinides in our tests, it told rightly whether a magnet has a net moment or is an antiferromagnet in 29 of 41, and gave moments to 30 of 43 that have no magnetic order. Its competing phases and elements may have used any of our builds. Put on one zero, their energies agreed within 0.13 meV per atom in nine of ten, but about one magnetic run in fifty ended in another state."}, "notes": ["The moments are spins alone, and a site's is that within a sphere whose radius is about 0.4 of its atom's shortest bond.", "The values with spin–orbit coupling rest on a further run, with no atom moved and the spins started along c. All the others leave it out.", "Few compounds of Pa have been made, so a missing competing phase is likelier than usual.", "A partly filled 5f shell has several states in r²SCAN, and a calculation can end in one that is up to 0.1 eV per atom above the lowest, with another gap and another ranking of the magnetic orders.", "The moments on protactinium are the spins alone, without the orbital moment, which opposes the spin and is usually as large or larger. The real moments on protactinium, and their order, may be quite different, or they may vanish.", "The fillings of the 5f orbitals in these states weren't compared, so some of the difference between them may not be a coupling of the spins.", "r²SCAN puts the filled 5f levels of protactinium too high and the empty ones too low, so the real gap may be much wider than r²SCAN's.", "The ground state's band edges weren't searched for again with spin–orbit coupling, so its gap with that may be too wide. The ground state's two gaps alone don't show whether spin–orbit coupling has inverted the bands.", "With spin–orbit coupling a gap in r²SCAN+rVV10 is usually too narrow, unless the bands are inverted, so it needn't be nearer the real one than the gap without."], "caution": "Some of these results are doubtful; see the notes after them.", "values": {"magnetic_order": "antiferromagnetic", "kind_of_order_is_decided_in_this_method": true, "net_moment_μB_per_formula_unit": 0.0, "site_moments_μB": {"Pa": [0.98, -0.98]}, "with_spin_orbit": {"sizes_of_spin_moments_μB": {"Pa": 0.88}}, "without_it_on_the_same_k_points": {"sizes_of_spin_moments_μB": {"Pa": 0.98}}, "list_of_orders": [{"order": "the ground state's order (spins opposed in all of the Pa–Pa pairs at 7.18 Å, half at 7.23 Å and all at 7.94 Å)", "energy_meV_per_magnetic_atom": -86}, {"order": "spins opposed in none of the Pa–Pa pairs at 7.18 Å, all at 7.23 Å and none at 7.94 Å", "energy_meV_per_magnetic_atom": -0.5}, {"order": "spins opposed in none of the Pa–Pa pairs at 7.18 Å, all at 7.23 Å and all at 7.94 Å", "energy_meV_per_magnetic_atom": -0.2}, {"order": "parallel spins", "energy_meV_per_magnetic_atom": 0}]}, "structure": {"cell": {"a": 7.169, "b": 12.55, "c": 7.958, "beta": 107.79}, "sites": [["Tl", "4g", 0, 0.1649, 0], ["Pa", "2c", 0, 0, 0.5], ["Sb", "4h", 0, 0.3317, 0.5], ["Se", "4i", 0.2634, 0, 0.2899], ["Se", "8j", 0.236, 0.166, 0.7084]], "relaxed_in": "r²SCAN+rVV10", "starting_structure": "a calculated one from the Alexandria database"}, "ground_state": {"method": "r²SCAN+rVV10", "program": "dft", "energy_above_hull_meV_per_atom": 45}, "notes_on_the_results": {"notes": ["By their coarse meshes of k-points, the list's energies can be several meV off.", "Spins are opposed in all of the Pa–Pa pairs at 7.17 Å and in half at 7.23 Å. The spins form alternating (1 1 −1) layers, 5.5 Å apart. With its spins parallel, the net moment is 1.00 μB per formula unit, which counts the spin outside the spheres too.", "This is the lowest state found from seven collinear starts. The list's distances and energies, per Pa, are from rougher runs with fewer k-points, on the structure relaxed from parallel spins. With the two compared states relaxed and with the full k-points, this state lies 87 meV per Pa below parallel spins. The list leaves out further states, from 0.0 up."]}}